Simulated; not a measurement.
{"formula": "Sr3(BO3)As", "space_group": "P6_3/mmc", "property": "elastic stiffness", "method": {"name": "r²SCAN, from the stresses under strains of about 1% with the atoms relaxed, at 0 K", "program": "dft", "known_error": "In our tests of r²SCAN on semiconductors and insulators without moments, the bulk modulus was typically 6% from the measured one (167 crystals), and the shear modulus 4%, mostly too high (57)."}, "notes": ["The constants are the independent ones, in Voigt's notation, with x along a and y in the plane of a and b.", "The first three moduli are a polycrystal's, as Hill's means of Reuss's and Voigt's bounds, and they give the sound speeds and the Debye temperature. The hydrostatic bulk modulus is a single crystal's, in the limit of zero pressure. The minimum conductivity is Cahill's estimate of what vibrations alone would carry in the same solid fully disordered, at high temperature, and isn't the crystal's.", "An elastically stable crystal can still have unstable vibrations.", "The remaining notes are on the crystal's structure and ground state.", "The gap in r²SCAN is typically 20 to 30% too narrow, by our tests."], "structure": {"cell": {"a": 5.282, "c": 12.999}, "sites": [["Sr", "2b", 0, 0, 0.25], ["Sr", "4f", "1/3", "2/3", 0.6037], ["B", "2c", "1/3", "2/3", 0.25], ["As", "2a", 0, 0, 0], ["O", "6h", 0.4841, 0.9682, 0.25]], "relaxed_in": "r²SCAN", "starting_structure": "a calculated one, made by putting other elements into a structure from the Materials Project or the Crystallography Open Database and relaxing it with the learned potential PET-OMat"}, "values": {"bulk_modulus_GPa": 59.6, "shear_modulus_GPa": 40.9, "young_modulus_GPa": 99.8, "poisson_ratio": 0.22, "elastically_stable": true, "elastic_constants_GPa": {"C11": 141, "C12": 37.1, "C13": 29.0, "C33": 82.9, "C44": 33.7}, "density_g_per_cm3": 4.19, "hydrostatic_bulk_modulus_GPa": 57.5, "bulk_modulus_bounds_GPa": [57.5, 61.8], "shear_modulus_bounds_GPa": [39.7, 42.0], "universal_anisotropy_index": 0.36, "bulk_over_shear_modulus": 1.46, "young_moduli_along_x_y_z_GPa": [126, 126, 73.5], "linear_compressibilities_along_x_y_z_per_TPa": [4.11, 4.11, 9.19], "longitudinal_sound_speed_km_per_s": 5.22, "transverse_sound_speed_km_per_s": 3.12, "mean_sound_speed_km_per_s": 3.45, "debye_temperature_K": 381, "minimum_lattice_thermal_conductivity_W_per_m_K": 0.88}, "ground_state": {"method": "r²SCAN", "program": "dft", "energy_above_hull_meV_per_atom": 0, "magnetic_order": "none"}, "run_times": {"this_property": ["r²SCAN relaxation in a fixed cell for the elastic constants, 4 runs (16 atoms, 108 k-points, 4 steps): 11 to 22 s each on 16 vCPUs (AMD EPYC), summing to 66 s."]}}